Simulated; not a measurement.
{"material": "amorphous SiO₂/largely crystalline HfO₂ with an oxide layer of 50% Ce and 50% Yb, at 3.6×10¹⁴ cations/cm²", "family": "thinner and thicker dipole layers between amorphous silica and largely crystalline hafnia", "design": {"dopant": "Ce", "codopant": "Yb", "share": 50, "cations": 4}, "added_cations_1e14_per_cm2": {"Ce": 1.81, "Yb": 1.81}, "method": "Learned potentials made this structure. NEP89 quenched the two films, and PET-MAD relaxed them, and then, with every mass set to 25 u, melted the middle of the stack at 5000 K, held it at 3200 K for 4.5 ps, cooled it to 1400 K in 9 ps and then to 100 K, and relaxed it. r²SCAN in VASP at 420 eV (PAW, Γ point, dipole correction) then relaxed it for up to 12 steps, towards 0.12 eV/Å. Atoms tagged 0 stayed where the potentials put them, and those tagged 2 moved as one body. A threshold shift is the vacuum step of a blank, which is the same stack with a layer of HfO₂, less this stack's. The learned potential is poor for open 4f shells, so it melted Lu in place of Yb, and only the DFT relaxation tells the two apart. There Yb is trivalent, with its 4f electrons held in the core, so their levels are left out of the gap. Our DFT code has no PAW file of Eu, Gd or Yb with 4f in the core, so VASP calculated these cells. The undoped ones are our DFT code's. The blank's layer has as many cations as this one. What HSE06 adds to the blank is taken from a blank with eight. No cell was tested for whether bonds still join the silica to the hafnia.", "check_against_measurements": "At this dose the method failed its check. With La, Al and Y, mean shifts from the blank were 0.165 V off, where predicting no shift gives 0.166, though the three came out in the measured order. From the stack with no layer, which wasn't the check's zero, they were 0.05 V off. The measured values were interpolated or scaled from other doses, and the other elements and quantities are unchecked at this one. No measured shift was compared for Ce. No measured shift was compared for Yb.", "limits": "There is no silicon channel, gate metal or fixed charge, and the layer was put at the interface by hand. The potentials have no explicit long-range electrostatics. PET-MAD's energies favour large dipoles more than r²SCAN's do, so it probably exaggerates differences between layers. The slab's free faces can set its gap. The melt's height is fixed by an assumed volume for each oxide, which the added thickness mostly repeats.", "note": "This is one small glass. Its step scatters from glass to glass by 0.6 to 1.2 V, depending on the layer, so only the mean of many is a prediction. A state's shares are of its weight inside VASP's PAW spheres, and another division would give other shares.", "zero_of_the_shifts": "The blank only adds HfO₂ to HfO₂, which should shift nothing, yet its vacuum step lies 0.21 ± 0.05 V from that of the stack with no layer, for an unknown cause. So the zero of these shifts is unsure by about that much, and those from the blank were mostly more negative than the measured ones.", "threshold_shift_of_all_cells_V": {"mean": -0.228, "standard_error": 0.074, "cells": 122, "mean_from_the_stack_with_no_layer": -0.015}, "r2SCAN": {"vacuum_step_hafnia_less_silica_eV": -1.745, "slab_gap_eV": 1.707, "highest_filled_state_shares": {"Si": 0.0, "O": 0.86, "Hf": 0.04, "Ce": 0.09, "Yb": 0.01}, "lowest_empty_state_shares": {"Si": 0.0, "O": 0.01, "Hf": 0.0, "Ce": 0.99, "Yb": 0.0}, "threshold_shift_V": 0.089, "largest_force_left_eV_per_angstrom": 0.47, "dopants": {"Ce": {"effective_coordination_number": 4.99, "oxygen_bond_angstrom": 2.263, "share_of_its_oxygens_on_Si": 0.0, "share_of_its_oxygens_on_Hf": 0.91}, "Yb": {"effective_coordination_number": 5.82, "oxygen_bond_angstrom": 2.259, "share_of_its_oxygens_on_Si": 0.17, "share_of_its_oxygens_on_Hf": 0.75}}, "Si_O_Si_bridges": 45, "oxygens_on_one_Si": 6, "O_O_bonds": 0}, "structure_from_the_learned_potentials": {"cell_angstrom": [10.5, 10.5, 28.0], "elements": "Si O O Si O O Si O O O O O O O O O O O Si Si O Si O O O O Si Si O O Si O O Si Si O Si O Si Si O O O O Si Si O O O O O O O Si Si O O O Si Si Si O O Si O O O Si O O O Si O O O O Hf O O O O Hf O O O O Hf O O O O O O Hf O Hf O O Hf O O O O Hf Hf Hf Hf Hf O Hf Hf Hf Hf O Hf Hf Hf O Hf O O O O Hf O Hf O O O O O O O O O O Hf O O Hf O Hf O O O O Ce O Ce O O O Yb Yb O", "tags": "00100110100011011001000010011011101100100111100001101101110010010111010111121121111211222212122221221222112121112122112211122111221212221122211211111111111", "positions_angstrom": [[9.808, 4.388, 6.268], [6.827, 3.411, 8.062], [9.81, 7.22, 12.248], [0.954, 9.727, 6.715], [6.502, 7.398, 5.719], [4.992, 6.994, 10.105], [3.047, 4.545, 9.51], [2.878, 5.903, 8.624], [8.526, 7.807, 10.027], [0.759, 0.532, 5.73], [5.803, 4.938, 6.271], [9.678, 7.114, 7.723], [8.087, 0.252, 16.538], [2.449, 2.196, 11.911], [9.866, 4.404, 7.883], [2.948, 8.318, 9.434], [10.194, 1.382, 12.154], [4.779, 7.23, 7.556], [6.358, 0.833, 6.703], [8.981, 0.454, 12.766], [8.28, 4.0, 5.874], [10.03, 7.358, 6.16], [0.396, 3.266, 5.775], [7.738, 0.859, 7.602], [6.239, 4.735, 10.236], [0.888, 8.255, 6.034], [6.811, 3.658, 6.465], [9.584, 8.362, 11.138], [2.592, 10.04, 11.431], [4.859, 0.7, 7.419], [10.415, 4.245, 9.404], [2.33, 7.447, 11.911], [6.327, 3.567, 12.808], [3.263, 0.778, 7.854], [5.843, 3.405, 9.398], [3.682, 4.946, 10.997], [3.914, 7.117, 8.899], [10.159, 9.804, 7.737], [6.222, 2.056, 12.208], [6.037, 6.415, 6.914], [4.265, 3.652, 8.881], [0.556, 5.07, 12.892], [5.978, 2.224, 10.551], [1.533, 3.97, 9.519], [5.177, 5.68, 11.005], [0.844, 1.93, 6.58], [7.196, 6.24, 8.073], [6.655, 10.052, 5.722], [10.175, 5.834, 5.593], [1.056, 1.115, 9.986], [9.97, 5.44, 10.424], [2.39, 1.992, 7.143], [0.514, 8.73, 10.479], [2.472, 1.025, 10.783], [7.415, 8.677, 6.116], [8.94, 9.534, 12.037], [9.681, 3.033, 10.177], [3.435, 1.031, 9.46], [9.21, 0.554, 8.249], [8.287, 7.394, 8.491], [10.138, 1.548, 10.541], [6.299, 2.237, 5.858], [8.869, 8.301, 5.472], [2.12, 8.605, 10.819], [10.222, 1.77, 7.78], [8.406, 5.135, 12.803], [7.668, 1.311, 12.449], [6.81, 5.027, 13.243], [7.6, 8.695, 7.759], [9.047, 0.56, 9.846], [2.43, 9.941, 7.383], [9.778, 5.629, 12.044], [2.333, 2.237, 15.058], [4.551, 4.791, 16.802], [6.371, 5.35, 18.692], [6.34, 8.699, 22.517], [6.574, 7.449, 15.627], [2.625, 7.285, 18.011], [2.842, 8.702, 22.519], [4.952, 2.309, 16.702], [10.14, 6.986, 17.387], [4.447, 6.143, 18.315], [6.445, 9.153, 14.837], [4.586, 6.296, 20.514], [2.874, 4.916, 18.907], [5.242, 1.255, 13.181], [4.584, 2.299, 22.09], [9.838, 6.26, 22.475], [1.088, 9.021, 20.705], [2.838, 3.447, 22.528], [8.655, 7.31, 15.026], [6.336, 1.006, 22.461], [2.728, 4.649, 14.235], [2.838, 10.136, 20.985], [1.08, 1.051, 20.506], [6.34, 10.137, 20.988], [4.584, 1.046, 20.505], [8.272, 4.973, 16.715], [9.839, 10.14, 20.991], [9.84, 8.704, 22.523], [10.02, 1.938, 17.408], [4.589, 9.019, 20.699], [8.088, 1.05, 20.509], [4.59, 7.553, 22.095], [1.128, 5.896, 18.343], [8.062, 0.974, 18.404], [1.086, 2.298, 22.095], [1.019, 0.754, 18.229], [6.333, 3.447, 22.518], [1.595, 3.163, 13.513], [8.299, 6.178, 18.311], [6.47, 3.836, 16.711], [8.091, 7.553, 22.096], [4.363, 10.335, 16.527], [6.336, 4.887, 20.994], [2.837, 4.888, 21.001], [2.937, 3.5, 16.447], [0.978, 9.918, 16.702], [1.089, 7.555, 22.1], [9.836, 1.008, 22.466], [9.876, 5.042, 18.975], [0.928, 7.206, 14.979], [2.837, 10.257, 18.82], [9.838, 4.89, 21.002], [8.092, 6.299, 20.513], [9.181, 1.931, 15.59], [9.789, 10.314, 18.899], [6.249, 0.114, 18.817], [8.089, 3.773, 20.708], [8.092, 9.022, 20.703], [2.582, 2.148, 17.914], [2.838, 6.26, 22.471], [9.38, 0.332, 14.329], [2.834, 1.005, 22.456], [1.087, 3.774, 20.713], [6.341, 6.257, 22.466], [2.26, 6.564, 13.687], [10.285, 3.301, 14.642], [4.584, 3.77, 20.703], [8.086, 2.301, 22.095], [9.836, 3.45, 22.528], [4.414, 0.945, 18.212], [7.312, 2.561, 15.341], [1.084, 6.301, 20.517], [6.53, 5.435, 14.79], [5.816, 6.062, 12.428], [3.002, 8.653, 16.374], [1.29, 4.744, 16.698], [9.514, 8.836, 16.141], [3.604, 7.636, 14.644], [5.032, 7.514, 16.995], [7.66, 7.831, 17.348], [5.873, 0.676, 15.121], [10.029, 5.51, 15.408], [7.259, 2.733, 18.131]]}, "structure_after_r2SCAN": {"cell_angstrom": [10.5, 10.5, 28.0], "elements": "Si O O Si O O Si O O O O O O O O O O O Si Si O Si O O O O Si Si O O Si O O Si Si O Si O Si Si O O O O Si Si O O O O O O O Si Si O O O Si Si Si O O Si O O O Si O O O Si O O O O Hf O O O O Hf O O O O Hf O O O O O O Hf O Hf O O Hf O O O O Hf Hf Hf Hf Hf O Hf Hf Hf Hf O Hf Hf Hf O Hf O O O O Hf O Hf O O O O O O O O O O Hf O O Hf O Hf O O O O Ce O Ce O O O Yb Yb O", "tags": "00100110100011011001000010011011101100100111100001101101110010010111010111121121111211222212122221221222112121112122112211122111221212221122211211111111111", "positions_angstrom": [[9.808, 4.388, 6.268], [6.827, 3.411, 8.062], [9.658, 7.047, 12.241], [0.954, 9.727, 6.715], [6.502, 7.398, 5.719], [4.991, 6.949, 10.113], [3.037, 4.532, 9.49], [2.878, 5.903, 8.624], [8.479, 7.79, 10.034], [0.759, 0.532, 5.73], [5.803, 4.938, 6.271], [9.678, 7.114, 7.723], [7.754, -0.331, 16.22], [2.484, 2.027, 11.857], [9.866, 4.404, 7.883], [2.936, 8.297, 9.422], [10.298, 1.288, 12.16], [4.779, 7.23, 7.556], [6.358, 0.833, 6.703], [9.002, 0.427, 12.757], [8.28, 4.0, 5.874], [10.03, 7.358, 6.16], [0.396, 3.266, 5.775], [7.738, 0.859, 7.602], [6.227, 4.654, 10.247], [0.888, 8.255, 6.034], [6.811, 3.658, 6.465], [9.548, 8.253, 11.174], [2.557, 9.893, 11.442], [4.859, 0.7, 7.419], [10.419, 4.186, 9.381], [2.332, 7.266, 11.856], [6.122, 3.288, 12.628], [3.263, 0.778, 7.854], [5.834, 3.35, 9.362], [3.653, 4.922, 10.998], [3.914, 7.117, 8.899], [10.159, 9.804, 7.737], [6.227, 1.786, 11.992], [6.037, 6.415, 6.914], [4.265, 3.652, 8.881], [0.424, 4.859, 12.83], [5.996, 2.067, 10.361], [1.536, 3.942, 9.482], [5.167, 5.618, 10.987], [0.844, 1.93, 6.58], [7.196, 6.24, 8.073], [6.655, 10.052, 5.722], [10.175, 5.834, 5.593], [1.08, 0.973, 9.942], [9.902, 5.383, 10.356], [2.39, 1.992, 7.143], [0.488, 8.559, 10.507], [2.491, 0.858, 10.755], [7.415, 8.677, 6.116], [9.011, 9.464, 12.091], [9.763, 2.958, 10.199], [3.464, 0.941, 9.459], [9.21, 0.554, 8.249], [8.287, 7.394, 8.491], [10.194, 1.459, 10.531], [6.299, 2.237, 5.858], [8.869, 8.301, 5.472], [2.094, 8.464, 10.819], [10.222, 1.77, 7.78], [8.306, 4.838, 12.664], [7.77, 1.287, 12.205], [6.726, 4.676, 13.107], [7.6, 8.695, 7.759], [9.067, 0.509, 9.848], [2.43, 9.941, 7.383], [9.671, 5.461, 11.972], [2.15, 1.806, 14.954], [4.313, 4.316, 16.376], [6.209, 4.594, 18.21], [6.159, 7.914, 22.106], [6.08, 6.934, 15.321], [2.444, 6.617, 17.735], [2.661, 7.916, 22.108], [4.765, 1.833, 16.692], [9.939, 6.365, 17.066], [4.246, 5.54, 17.967], [6.433, 8.615, 14.531], [4.406, 5.511, 20.104], [2.698, 4.167, 18.471], [5.317, 0.754, 12.809], [4.404, 1.513, 21.68], [9.657, 5.475, 22.065], [0.908, 8.236, 20.295], [2.658, 2.662, 22.118], [8.533, 6.823, 14.72], [6.155, 0.22, 22.051], [2.686, 4.168, 13.886], [2.658, 9.351, 20.574], [0.9, 0.265, 20.095], [6.16, 9.351, 20.578], [4.404, 0.26, 20.094], [8.302, 4.152, 16.257], [9.659, 9.355, 20.581], [9.659, 7.918, 22.113], [9.917, 1.254, 17.19], [4.409, 8.234, 20.289], [7.908, 0.264, 20.099], [4.409, 6.767, 21.684], [0.921, 5.296, 17.982], [7.919, 0.326, 18.049], [0.905, 1.513, 21.685], [0.841, 0.022, 17.884], [6.152, 2.662, 22.108], [1.436, 2.742, 13.419], [8.164, 5.404, 17.847], [6.193, 3.297, 16.326], [7.91, 6.767, 21.685], [4.179, 9.794, 16.091], [6.156, 4.102, 20.584], [2.656, 4.102, 20.59], [2.764, 2.919, 16.446], [0.803, 9.242, 16.345], [0.908, 6.769, 21.69], [9.656, 0.223, 22.055], [9.719, 4.304, 18.58], [1.231, 6.732, 14.818], [2.678, 9.467, 18.412], [9.658, 4.105, 20.591], [7.911, 5.513, 20.103], [8.87, 1.951, 15.624], [9.572, 9.526, 18.469], [6.084, -0.528, 18.448], [7.908, 2.987, 20.298], [7.912, 8.236, 20.292], [2.398, 1.41, 17.74], [2.658, 5.474, 22.061], [9.205, 0.338, 14.328], [2.654, 0.22, 22.046], [0.907, 2.989, 20.303], [6.161, 5.472, 22.055], [2.463, 6.071, 13.449], [10.089, 2.993, 14.478], [4.403, 2.984, 20.293], [7.906, 1.516, 21.685], [9.655, 2.664, 22.117], [4.225, 0.243, 17.879], [6.936, 2.06, 14.942], [0.904, 5.516, 20.107], [6.394, 4.922, 14.692], [5.786, 5.88, 12.457], [2.761, 8.06, 16.101], [1.134, 4.178, 16.367], [9.073, 8.409, 15.816], [3.947, 6.91, 14.52], [4.829, 7.099, 16.911], [7.374, 7.027, 16.934], [5.822, 0.114, 14.781], [10.027, 5.133, 15.042], [7.415, 2.105, 17.472]]}, "run_times": ["melt and quench of 2 cells with the learned potential PET-MAD, 64 runs (155 atoms): 1,972 to 4,486 s each on 4 vCPUs (AMD EPYC, Intel Xeon).", "r²SCAN relaxation in VASP, 128 runs (155 atoms): 1,279 to 12,850 s each on 16 vCPUs (AMD EPYC, Intel Xeon).", "HSE06 single point in VASP, 4 runs (155 atoms): 1,274 to 2,523 s each on 16 vCPUs (AMD EPYC, Intel Xeon)."]}